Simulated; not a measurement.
{"formula": "B2CS", "space_group": "I-42d", "property": "quasiparticle band gap", "method": {"name": "G₀W₀ from r²SCAN, without phonons or spin–orbit coupling", "program": "dft", "known_error": "In our tests on 44 semiconductors without heavy atoms, none an oxide, G₀W₀ from r²SCAN missed the measured band gap by 0.15 eV on average, and was more often too wide."}, "notes": ["The DFT code gives the quasiparticle levels, and our own scripts extrapolate them in plane waves and k-points and interpolate them onto a denser mesh of k-points."], "values": {"band_gap_eV": 2.5, "gap_type": "direct", "valence_top_at": "Γ", "conduction_bottom_at": "Γ", "least_direct_gap_eV": 2.5, "numerical_error_eV": 0.06, "quasiparticle_weight_at_valence_top": 0.81, "quasiparticle_weight_at_conduction_bottom": 0.83, "gap_between_the_same_states_in_r²SCAN_eV": 1.63, "gap_between_the_same_states_with_bare_exchange_eV": 8.2}, "structure": {"cell": {"a": 4.149, "c": 8.201}, "sites": [["B", "8d", 0.1853, 0.25, 0.125], ["C", "4a", 0, 0, 0], ["S", "4b", 0, 0, 0.5]], "relaxed_in": "r²SCAN", "starting_structure": "a calculated one from the Alexandria database"}, "ground_state": {"method": "r²SCAN", "program": "dft", "energy_above_hull_meV_per_atom": 75, "band_gap_eV": 1.62, "magnetic_order": "none"}, "notes_on_the_results": {"notes": ["On 108 k-points, with the screening and the empty bands cut off at 100 eV, G₀W₀'s gap is an unconverged 2.17 eV. Extrapolating the mesh, from 32 and 108 points, changes that by 0.00 eV. Extrapolating the basis, by runs with harder PAW files and cutoffs of up to 400 eV on a coarser mesh, and by a remainder that is fitted to higher cutoffs in small cells, changes it by +0.32 eV. The numerical error is about ±0.06 eV, mostly from the basis."]}, "run_times": {"this_property": ["G₀W₀@r²SCAN quasiparticle energies with their ground state, 6 runs (8 atoms): from 5 s (2×2×2 k-mesh, 176 bands, 100 eV screening cutoff) to 28 s (2×2×2 k-mesh, 1,298 bands, 400 eV screening cutoff) on 4 vCPUs (AMD EPYC), summing to 76 s.", "r²SCAN single point with band energies (8 atoms, 128 k-points, bands at 21 k-points): 6 s on 4 vCPUs (AMD EPYC).", "Together these used 5.5 vCPU-minutes."]}}